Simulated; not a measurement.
{"formula": "Ca3Sb2", "space_group": "Pnma", "property": "electric field gradients and quadrupole couplings", "method": {"name": "r²SCAN+rVV10", "program": "dft", "known_error": "In our tests on 74 crystals, 83 quadrupole couplings of various elements lay typically 10% from the measured ones, and within 25% four times in five, though small ones can be far off."}, "notes": ["The gradients are for atoms at rest. Vzz is the tensor's principal value of largest size. A coupling is the size of eQVzz/h, for the isotope's tabulated quadrupole moment Q (Stone, IAEA, INDC(NDS)-0833, 2021). A site's number counts its element's sites in the structure's order.", "Spin–orbit coupling is left out, which can move the gradients at and beside Sb. In our tests it moved some heavy elements' by next to nothing, and Bi's in Bi₂Se₃ by over half.", "The remaining notes are on the crystal's structure and ground state.", "Without spin–orbit coupling, a narrow gap in r²SCAN+rVV10 of a compound of Sb, Te, Hg or Tl can be too wide as well as too narrow.", "With spin–orbit coupling a gap in r²SCAN+rVV10 is usually too narrow, so it needn't be nearer the real one than the gap without."], "caution": "Some of these results are doubtful; see the notes after them.", "structure": {"cell": {"a": 8.032, "b": 4.617, "c": 17.163}, "sites": [["Ca", "4c", 0.016, 0.25, 0.1078], ["Ca", "4c", 0.1412, 0.25, 0.7192], ["Ca", "4c", 0.3643, 0.25, 0.9371], ["Sb", "4c", 0.1516, 0.25, 0.3011], ["Sb", "4c", 0.2673, 0.25, 0.5458]], "relaxed_in": "r²SCAN+rVV10", "starting_structure": "a guess, made by putting other elements into another crystal's structure, and relaxing or resizing it with learned potentials"}, "values": {"sites": {"Ca1": {"Vzz_1e21_V_per_m2": -1.34, "asymmetry": 0.42, "isotope": "43Ca", "quadrupole_coupling_size_MHz": 1.32, "highest_NQR_line_MHz": 0.277}, "Ca2": {"Vzz_1e21_V_per_m2": 1.71, "asymmetry": 0.3, "isotope": "43Ca", "quadrupole_coupling_size_MHz": 1.69, "highest_NQR_line_MHz": 0.359}, "Ca3": {"Vzz_1e21_V_per_m2": 2.41, "asymmetry": 0.12, "isotope": "43Ca", "quadrupole_coupling_size_MHz": 2.38, "highest_NQR_line_MHz": 0.509}, "Sb1": {"Vzz_1e21_V_per_m2": -6.65, "asymmetry": 0.67, "Vzz_axis": "at 47° to its shortest bond (to Ca)", "isotope": "121Sb", "quadrupole_coupling_size_MHz": 87.3, "highest_NQR_line_MHz": 24.4}, "Sb2": {"Vzz_1e21_V_per_m2": -7.44, "asymmetry": 0.96, "Vzz_axis": "along b", "isotope": "121Sb", "quadrupole_coupling_size_MHz": 97.7, "highest_NQR_line_MHz": 26.0}}}, "ground_state": {"method": "r²SCAN+rVV10", "program": "dft", "energy_above_hull_meV_per_atom": 3, "magnetic_order": "none"}, "notes_on_the_results": {"notes": ["By Löwdin's projections, Sb1's p orbital along the axis of Vzz holds 1.47 electrons, and the two across it 1.42 each on average; Sb2's p orbital along the axis of Vzz holds 1.47 electrons, and the two across it 1.43 each on average. These counts move charge from anions to cations, so they compare only between sites with like neighbours, and to about 0.03 electron. In our tests an imbalance of under 0.2 electron followed the gradient poorly.", "Where the asymmetry is near 1, Vzz's sign and axis say little."]}, "run_times": {"this_property": ["r²SCAN+rVV10 single point with electric field gradients (20 atoms, 64 k-points): 18 s on 16 vCPUs (AMD EPYC).", "r²SCAN+rVV10 single point (20 atoms, 64 k-points): 27 s on 16 vCPUs (AMD EPYC).", "Together these used 12 vCPU-minutes."]}}